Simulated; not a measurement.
{"formula": "TaVSi", "space_group": "P4/nmm", "property": "optical response and colour of a metal", "method": {"name": "r²SCAN", "program": "dft", "known_error": "In our tests on 21 metals, its reflectance near 633 nm missed the measured one by 4 percentage points in the median, but by 19 to 28 in copper, TiN and AuAl₂, and in an earlier test by 38 in VN."}, "notes": ["The spectrum is that of independent particles, without local fields or spin–orbit coupling. The free electrons' damping isn't calculated, but taken as 0.1 eV. The transitions between bands are smeared by 0.1 eV, and their lifetimes, which would smooth peaks and dips, are left out.", "A reflectance is a flat surface's at normal incidence, and the colour is that of its mirror reflection in daylight. They and ε are means over polarisations. The film is free-standing and has that mean ε, and the sunlight is AM1.5G. The sphere is far smaller than the wavelength, and a value for a range is a mean over photon energy. The dip is the lowest clear local minimum from 390 to 750 nm, and its place is only rough.", "The lowest plasmon is taken as the first energy at which ε₁ rises through zero with an ε₂ under 2, or under 5 if that zero is sharp. The strongest peak of energy loss can lie far higher. Over 8 eV ε₁ often grazes zero, so the plasmon can be many eV wide, and another zero could have counted. Its energy hasn't been tested against measurement."], "caution": "The crystal's structure or ground state is in some doubt; see the notes after the results.", "values": {"unscreened_plasma_energy_of_free_electrons_eV": 4.35, "polarisation_of_plasmon_and_onset": "none, as they are those of the mean ε", "lowest_plasmon_eV": 20.72, "interband_onset_eV": null, "reflectance_percent": {"450 nm": 53, "550 nm": 55, "633 nm": 54, "650 nm": 54}, "permittivity_at_633_nm": {"ε1": 5.9, "ε2": 25}, "dip_in_reflectance": {"wavelength_nm": 740, "reflectance_percent": 51}, "interband_ε2": {"0.5 eV": 72, "0.75 eV": 48, "1 eV": 28, "1.25 eV": 23, "1.5 eV": 22, "2 eV": 24, "3 eV": 19, "5 eV": 8.4}, "colour_CIELAB": {"L*": 79, "a*": -2, "b*": 2, "C*": 2}, "sunlight_absorbed_by_an_opaque_piece_percent": 42, "daylight_through_a_10_nm_film_percent": 18, "width_of_hyperbolic_range_eV": 0.0, "absorption_of_a_small_sphere_in_water_um2_per_um3": {"400 to 700 nm": 11, "700 to 1350 nm": 5.4}, "mean_interband_ε2_from_800_to_2500_nm": 36}, "structure": {"origin_choice": 2, "cell": {"a": 3.534, "c": 6.97}, "sites": [["Ta", "2c", 0.25, 0.25, 0.3625], ["V", "2a", 0.75, 0.25, 0], ["Si", "2c", 0.25, 0.25, 0.7433]], "relaxed_in": "r²SCAN", "starting_structure": "a calculated one from the Open Quantum Materials Database"}, "ground_state": {"method": "r²SCAN", "program": "dft", "energy_above_hull_meV_per_atom": 52, "magnetic_order": "none"}, "notes_on_the_results": {"notes": ["The mean ε₁ first rises through zero at 1.25 eV, but with an ε₂ of 24 that is too damped to count as a plasmon. The lowest zero that is sharp, or has little loss, is the plasmon at 20.72 eV.", "Up to 8 eV, the mean ε₂ of the transitions between bands has a local peak of 10 at 6.8 eV. It is already over 1 at 0.3 eV, the lowest energy that is looked at, so no onset is given. A clear window, in which it stays under 1 just above the plasmon, is looked for only where the plasmon lies under 5 eV.", "At 633 nm, depending on the polarisation, it reflects 53% across c and 57% along c, a contrast of 5 points by the unrounded values.", "The absorption of a small sphere of it in water has no strong, clear peak between 0.5 and 5 eV, but rises to 51 μm² per μm³ by 5 eV. The sphere's plasmon needs ε₁ near −3.5 and a small ε₂.", "From 2.23 eV to 3.42 eV, ε₁ is negative for one polarisation and positive for another, and that is the widest of several such stretches. But to count as hyperbolic it has to be larger in size than ε₂ in both, and no such range is 0.05 eV wide. Within that stretch it comes nearest at 2.44 eV, where ε is 4.4 + 22i across c and −4.6 + 23i along c.", "The remaining notes are on the crystal's structure and ground state.", "The crystal lies 52 meV per atom above another structure of this formula, one from Alexandria in space group Pnma."]}, "run_times": {"this_property": ["r²SCAN single point with independent-particle optics (6 atoms, 648 k-points, 48 empty bands, k·p interpolation between the k-points): 4.8 min on 4 vCPUs (AMD EPYC)."]}}